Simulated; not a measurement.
{"formula": "Sc2CuAu", "space_group": "Fm-3m", "property": "orbital make-up of the electronic states", "method": {"name": "r²SCAN, with Löwdin's projections of the states", "program": "our DFT code", "known_error": "In our tests on 61 crystals, our DFT code and VASP agreed within 0.05 eV on a centre and 1 point on a share nine times in ten, but another choice of orbitals often changes a share by 10 to 60% of itself, and typically moves a centre by 0.1 eV, or by 0.3 for an early metal's d and 0.7 for a metal's p."}, "notes": ["Our DFT code projects the states on free atoms' orbitals, made orthogonal by Löwdin's method, and our own script averages over energy, so counts and shares are approximate.", "A shell's centre is the mean energy of the middle 80% of its filled states, over all its element's atoms, and its marks are the means around their 10% and 90% points. Its count includes its share of the bonds, so a formally empty shell has one too.", "Energies are from the Fermi level, and states are counted down to −12 eV, or −17 for Sc 3d. A shell may have gaps between its marks, so its centre is a mean and needn't be a level. Weight in a distant band can pull a mark far out, and the centre too.", "Densities of states are of both spins, and are converged to about 5%, except beside narrow peaks and in dips. Those at the Fermi level are averaged over about 0.1 eV, so beside a steep edge they take in its tail.", "The rest of the states lies in shells that aren't named, such as most elements' outer s, or in no orbital, as between the atoms. Most metals' empty p shells aren't projected on, so their neighbours' counts and shares take in part of that weight.", "The d shell of Sc is wide enough to take in part of the neighbours' states, so its weight in the filled states and at the Fermi level can be too high.", "These states are calculated without spin–orbit coupling, which would split Au 5d."], "structure": {"cell": {"a": 6.633}, "sites": [["Sc", "8c", 0.25, 0.25, 0.25], ["Cu", "4a", 0, 0, 0], ["Au", "4b", 0.5, 0.5, 0.5]], "relaxed_in": "r²SCAN", "starting_structure": "a calculated one from the Open Quantum Materials Database"}, "values": {"filled_shells": {"Sc 3d": {"electrons_per_atom": 1.9, "centre_eV": -2.18, "lower_mark_eV": -5.5, "upper_mark_eV": -0.3}, "Cu 3d": {"electrons_per_atom": 9.7, "centre_eV": -3.14, "lower_mark_eV": -3.5, "upper_mark_eV": -2.7}, "Au 5d": {"electrons_per_atom": 9.5, "centre_eV": -5.45, "lower_mark_eV": -5.8, "upper_mark_eV": -4.7}}, "states_at_the_fermi_level_per_eV_per_atom": 0.58, "mean_states_per_eV_per_atom_in_ranges_from_the_fermi_level": {"−1.5 to 0 eV": 0.58, "−0.3 to 0 eV": 0.59, "0 to 0.3 eV": 0.6, "0 to 1.5 eV": 1.04}, "shares_at_the_fermi_level_percent": {"Sc 3d": 61, "Cu 3d": 4, "Au 5d": 4, "the rest": 31}, "states_at_the_fermi_level_per_eV_per_atom_of_its_element": {"Sc 3d": 0.7, "Cu 3d": 0.1, "Au 5d": 0.082}}, "ground_state": {"method": "r²SCAN", "program": "our DFT code", "energy_above_hull_meV_per_atom": 7, "magnetic_order": "none"}, "notes_on_the_results": {"notes": ["Within 1.5 eV of the Fermi level the density of states, per eV and atom and averaged over about 0.1 eV, is highest (2.13) at +0.75 eV. It stays above half of that from +0.58 to +0.88 eV. Within 1.5 eV of the Fermi level it is lowest (0.29) at the lower end of that range."]}, "run_times": {"this_property": ["Our DFT code, r²SCAN single point with density of states (4 atoms, 9×9×9 k-mesh, 17×17×17 k-mesh for the density of states): 12 s on 4 vCPUs (AMD EPYC)."]}}